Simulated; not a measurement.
{"formula": "Na3Sb", "space_group": "Fm-3m", "property": "Seebeck coefficient against doping and temperature", "of": {"carriers": "electrons"}, "method": {"name": "Boltzmann equation at a constant relaxation time, on HSE06's bands with spin–orbit coupling, as our own script fitted them to its levels and r²SCAN's", "program": "The DFT code and BoltzTraP2 26.3.1", "known_error": "In our only tests with gaps over 1 eV in r²SCAN, on three oxides and TiCoSb, whose gaps reach 2.2 eV, it fell short of all 14 measured coefficients, typically by a third."}, "notes": ["BoltzTraP2 interpolated the bands from 101 k-points that symmetry leaves distinct, and misses further points near the edges by about 1 meV.", "Each mass is that of one parabolic band with as many electrons and the same conductivity or Seebeck coefficient. Those are of the electrons alone, and count the undoped crystal's own among them.", "While one sign of carrier conducts, the coefficient depends on how the relaxation time changes with energy, and not on its length. The second set of values has scattering in proportion to the density of states, which in doped crystals missed measurements by more, nearly always falling short, and sometimes had the wrong sign.", "Doping only moves the Fermi level in the static crystal's bands, which is crude at 10²¹ per cm³. Phonon drag and polarons are left out, and whether the crystal can be so doped or so heated isn't calculated.", "The remaining notes are on the crystal's structure and ground state.", "Without spin–orbit coupling, a narrow gap in r²SCAN+rVV10 of a compound of Sb, Te, Hg or Tl can be too wide as well as too narrow.", "With spin–orbit coupling a gap in r²SCAN+rVV10 is usually too narrow, so it needn't be nearer the real one than the gap without."], "caution": "Some of these results are doubtful; see the notes after them.", "structure": {"cell": {"a": 7.427}, "sites": [["Na", "4a", 0, 0, 0], ["Na", "8c", 0.25, 0.25, 0.25], ["Sb", "4b", 0.5, 0.5, 0.5]], "relaxed_in": "r²SCAN+rVV10", "starting_structure": "a calculated one from the Materials Cloud three-dimensional crystals database, as copied in the data set Massive Atomic Diversity"}, "values": {"net_doping_per_cm3": [1e+18, 1e+19, 1e+20, 1e+21], "seebeck_coefficient_microvolt_per_K": {"300 K": [-250, -156, -75, null], "600 K": [-447, -274, -135, null], "900 K": [-531, -349, -181, null]}, "seebeck_coefficient_with_scattering_by_density_of_states_microvolt_per_K": {"300 K": [-144, 5, -33, null], "600 K": [-275, -98, -42, null], "900 K": [-366, -181, -68, null]}, "conductivity_over_relaxation_time_1e18_per_ohm_m_s": {"300 K": [0.24, 1.7, 12, null], "600 K": [0.15, 1.4, 11, null], "900 K": [0.13, 1.2, 11, null]}, "undoped_seebeck_coefficient_microvolt_per_K": {"600 K": -618, "900 K": -416}, "undoped_seebeck_coefficient_with_scattering_by_density_of_states_microvolt_per_K": {"600 K": -769, "900 K": -512}, "undoped_conductivity_over_relaxation_time_1e18_per_ohm_m_s": {"600 K": 0.0005, "900 K": 0.023}, "undoped_carriers_of_each_sign_per_cm3": {"600 K": 2700000000000000.0, "900 K": 1.6e+17}, "fermi_level_above_the_conduction_band_bottom_eV": {"300 K": [0.01, 0.1, 0.22, null], "600 K": [-0.09, 0.04, 0.2, null], "900 K": [-0.23, -0.05, 0.17, null]}, "conductivity_mass_in_electron_masses": {"300 K": [0.12, 0.16, 0.24, null], "600 K": [0.18, 0.2, 0.25, null], "900 K": [0.23, 0.23, 0.26, null]}, "seebeck_mass_in_electron_masses": {"300 K": [0.15, 0.3, 0.56, null], "600 K": [0.35, 0.41, 0.57, null], "900 K": [0.48, 0.5, 0.58, null]}, "highest_power_factor_over_relaxation_time_1e10_W_per_m_K2_s": {"300 K": 6.9, "600 K": 21, "900 K": 38}, "doping_at_that_power_factor_per_cm3": {"300 K": 6e+19, "600 K": 1e+20, "900 K": 2e+20}, "seebeck_coefficient_at_that_power_factor_microvolt_per_K": {"300 K": -95, "600 K": -120, "900 K": -127}, "with_a_coefficient_of_at_least_100_microvolt_per_K": {"highest_power_factor_over_relaxation_time_1e10_W_per_m_K2_s": {"300 K": 6.9}, "doping_at_that_power_factor_per_cm3": {"300 K": 5e+19}, "seebeck_coefficient_at_that_power_factor_microvolt_per_K": {"300 K": -102}}, "gap_of_these_bands_eV": 0.96}, "ground_state": {"method": "r²SCAN+rVV10", "program": "dft", "energy_above_hull_meV_per_atom": 15, "magnetic_order": "none"}, "notes_on_the_results": {"notes": ["The bands are r²SCAN's, corrected by a fit to HSE06's own levels at 56 k-points. Near the edges the fit misses a point that is left out of it by about 1 meV, on average.", "The bands have a gap of 0.96 eV, against a gap of 1.03 eV in r²SCAN with spin–orbit coupling.", "Within 0.3 eV of their bottom, the conduction bands have minima at Γ (one valley) and at X (3 valleys, 0.11 eV higher). Valleys with a barrier of under 15 meV between them count as one.", "The undoped values hang on the gap, and the coefficient above all on the assumption that electrons and holes have the same relaxation time. At 600 K they hold only for a perfect crystal, since a real one's defects can outnumber so few carriers. At 600 K the coefficient can be tens of μV/K off, since the sums count no state over 18 kT from the Fermi level. At 300 K the gap is too wide for the sums to give them.", "A null Seebeck coefficient at one doping is where the Fermi level would lie over 0.5 eV beyond the gap, which wasn't calculated.", "The highest power factor is sought among the dopings of 10¹⁷ to 10²¹ per cm³ that give the coefficient the carriers' own sign, and leave the Fermi level within 0.5 eV of the gap. At 300 K its coefficient is under 100 μV/K in size, so the carriers' own conduction of heat would leave a poor thermoelectric.", "The remaining notes are on the crystal's structure and ground state.", "The crystal lies 15 meV per atom above another structure of this formula, a measured one (COD 1010292) in space group P6_3/mmc."]}, "run_times": {"this_property": ["r²SCAN single point, 2 runs (4 atoms): 4 s (5×5×5 k-mesh) and 6 s (7×7×7 k-mesh) on 4 vCPUs (AMD EPYC).", "r²SCAN single point with band energies, 5 runs (4 atoms, 5×5×5 k-mesh): from 4 s (bands at 12 k-points) to 6 s (bands at 29 k-points) on 4 vCPUs (AMD EPYC), summing to 25 s.", "r²SCAN+SOC single point with band energies, 6 runs (4 atoms, 5×5×5 k-mesh): from 8 s (bands at 7 k-points) to 18 s (bands at 70 k-points) on 4 vCPUs (Intel Xeon), summing to 62 s.", "Gaussian-process model of a hybrid's correction to the bands, 3 runs: 1 s each on 4 vCPUs (AMD EPYC), summing to 3 s.", "HSE06+SOC single point with band energies, 2 runs (4 atoms, 4×4×4 k-mesh, light settings): 26 s (bands at 20 k-points) and 51 s (bands at 28 k-points) on 16 vCPUs (Intel Xeon).", "BoltzTraP2, band interpolation and Boltzmann transport (4 atoms, 4 bands, 101 irreducible k-points): 7 s on 4 vCPUs (AMD EPYC).", "BoltzTraP2, band interpolation and search for valleys (4 atoms, 4 bands, 101 irreducible k-points): 7 s on 4 vCPUs (AMD EPYC).", "Together these used 28 vCPU-minutes."]}}